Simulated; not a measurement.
{"formula": "Cd2ZrF8·6H2O", "space_group": "C2/c", "property": "electric field gradients and quadrupole couplings", "method": {"name": "r²SCAN+rVV10", "program": "dft", "known_error": "In our tests on 74 crystals, 83 quadrupole couplings of various elements lay typically 10% from the measured ones, and within 25% four times in five, though small ones can be far off."}, "notes": ["The gradients are for atoms at rest. Vzz is the tensor's principal value of largest size. A coupling is the size of eQVzz/h, for the isotope's tabulated quadrupole moment Q (Stone, IAEA, INDC(NDS)-0833, 2021). A site's number counts its element's sites in the structure's order.", "Our tests had no ²H. Where water or a CH₃, NH₃ or NH₄ group turns, a measured coupling is an average, and can be far smaller.", "The remaining notes are on the crystal's structure and ground state.", "The gap in r²SCAN+rVV10 is typically 20 to 30% too narrow, by our tests."], "caution": "Some of these results are doubtful; see the notes after them.", "structure": {"cell": {"a": 11.388, "b": 8.15, "c": 12.602, "beta": 111.48}, "sites": [["Cd", "8f", 0.1767, 0.1189, 0.213], ["Zr", "4e", 0, 0.7644, 0.25], ["O", "8f", 0.0316, 0.3094, 0.1004], ["O", "8f", 0.1886, 0.2278, 0.3759], ["O", "8f", 0.2019, 0.0232, 0.0545], ["H", "8f", 0.0468, 0.3178, 0.0285], ["H", "8f", 0.0556, 0.4157, 0.1398], ["H", "8f", 0.1098, 0.2459, 0.3894], ["H", "8f", 0.1325, 0.0307, 0.98], ["H", "8f", 0.2253, 0.4169, 0.9507], ["H", "8f", 0.2366, 0.33, 0.4015], ["F", "8f", 0.0092, 0.0311, 0.8567], ["F", "8f", 0.0905, 0.3191, 0.9182], ["F", "8f", 0.1096, 0.4318, 0.7275], ["F", "8f", 0.1876, 0.1479, 0.7868]], "relaxed_in": "r²SCAN+rVV10", "starting_structure": "a calculated one from the Materials Project"}, "values": {"sites": {"Cd": {"Vzz_1e21_V_per_m2": -8.21, "asymmetry": 0.63}, "Zr": {"Vzz_1e21_V_per_m2": 6.16, "asymmetry": 0.0, "isotope": "91Zr", "quadrupole_coupling_size_MHz": 26.2, "highest_NQR_line_MHz": 7.86}, "O1": {"Vzz_1e21_V_per_m2": -11.1, "asymmetry": 0.89, "Vzz_axis": "at 86° to the line to its nearest atom, an H", "isotope": "17O", "quadrupole_coupling_size_MHz": 6.88, "highest_NQR_line_MHz": 1.85}, "O2": {"Vzz_1e21_V_per_m2": -13.4, "asymmetry": 0.61, "Vzz_axis": "at 83° to the line to its nearest atom, an H", "isotope": "17O", "quadrupole_coupling_size_MHz": 8.28, "highest_NQR_line_MHz": 2.34}, "O3": {"Vzz_1e21_V_per_m2": -11.7, "asymmetry": 0.8, "Vzz_axis": "at 86° to the line to its nearest atom, an H", "isotope": "17O", "quadrupole_coupling_size_MHz": 7.25, "highest_NQR_line_MHz": 1.98}, "H1": {"Vzz_1e21_V_per_m2": 3.21, "asymmetry": 0.11, "isotope": "2H", "quadrupole_coupling_size_MHz": 0.222, "highest_NQR_line_MHz": 0.173}, "H2": {"Vzz_1e21_V_per_m2": 3.21, "asymmetry": 0.11, "isotope": "2H", "quadrupole_coupling_size_MHz": 0.222, "highest_NQR_line_MHz": 0.172}, "H3": {"Vzz_1e21_V_per_m2": 3.29, "asymmetry": 0.12, "isotope": "2H", "quadrupole_coupling_size_MHz": 0.228, "highest_NQR_line_MHz": 0.177}, "H4": {"Vzz_1e21_V_per_m2": 3.3, "asymmetry": 0.11, "isotope": "2H", "quadrupole_coupling_size_MHz": 0.228, "highest_NQR_line_MHz": 0.177}, "H5": {"Vzz_1e21_V_per_m2": 3.22, "asymmetry": 0.11, "isotope": "2H", "quadrupole_coupling_size_MHz": 0.223, "highest_NQR_line_MHz": 0.173}, "H6": {"Vzz_1e21_V_per_m2": 3.25, "asymmetry": 0.14, "isotope": "2H", "quadrupole_coupling_size_MHz": 0.225, "highest_NQR_line_MHz": 0.176}, "F1": {"Vzz_1e21_V_per_m2": -4.46, "asymmetry": 0.85}, "F2": {"Vzz_1e21_V_per_m2": -5.97, "asymmetry": 0.93}, "F3": {"Vzz_1e21_V_per_m2": 4.91, "asymmetry": 0.88}, "F4": {"Vzz_1e21_V_per_m2": -4.39, "asymmetry": 0.82}}}, "ground_state": {"method": "r²SCAN+rVV10", "program": "dft", "energy_above_hull_meV_per_atom": 0, "magnetic_order": "none"}, "notes_on_the_results": {"notes": ["By Löwdin's projections, O1's p orbital along the axis of Vzz holds 1.90 electrons, and the two across it 1.60 each on average; O2's p orbital along the axis of Vzz holds 1.94 electrons, and the two across it 1.59 each on average; O3's p orbital along the axis of Vzz holds 1.90 electrons, and the two across it 1.60 each on average. These counts move charge from anions to cations, so they compare only between sites with like neighbours, and to about 0.03 electron. In our tests such counts followed large changes of a gradient, but not always those of about 10%.", "Where the asymmetry is near 1, Vzz's sign and axis say little."]}, "run_times": {"this_property": ["r²SCAN+rVV10 single point with electric field gradients (58 atoms, 72 k-points): 27 s on 16 vCPUs (AMD EPYC).", "r²SCAN+rVV10 single point (58 atoms, 72 k-points): 33 s on 16 vCPUs (AMD EPYC).", "Together these used 16 vCPU-minutes."]}}